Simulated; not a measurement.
{"formula": "Ba3CdTa2O9", "space_group": "P-3m1", "property": "relaxed structure and formation energy", "method": {"name": "r²SCAN", "program": "dft", "known_error": "On oxides and halides in our tests, it missed measured formation enthalpies by 0.07 eV per atom and volumes by 1% on average. Its competing phases and elements may have used any of our builds. Put on one zero, their energies agreed within 0.13 meV per atom in nine of ten, but about one magnetic run in fifty ended in another state."}, "notes": ["The values with spin–orbit coupling rest on a further run, with no atom moved. All the others leave it out.", "The hull is built from a list of measured and predicted phases of these elements, in the same method. Most of those were relaxed by a learned potential and then loosely by DFT, which in a few left the potential's cell as it was.", "In our tests the cohesive energies of 22 transition metals missed by 0.4 eV per atom on average, and a compound carries its elements' errors in proportion.", "A label such as Ba1 counts that element's sites, in the structure's order.", "The formation energy is relative to bcc Ba, hcp Cd, bcc Ta and O₂ molecules.", "Our list of phases has no other structure of this formula, so none was compared.", "In a wide-gap oxide of Ti, V, Nb, Ta, Mo or W, the gap in r²SCAN is typically 0 to 15% below the measured edge of absorption, by our tests.", "With spin–orbit coupling a gap in r²SCAN is usually too narrow, so it needn't be nearer the real one than the gap without."], "caution": "Some of these results are doubtful; see the notes after them.", "structure": {"cell": {"a": 5.885, "c": 7.273}, "sites": [["Ba", "1a", 0, 0, 0], ["Ba", "2d", "1/3", "2/3", 0.3369], ["Cd", "1b", 0, 0, 0.5], ["Ta", "2d", "1/3", "2/3", 0.832], ["O", "3e", 0.5, 0, 0], ["O", "6i", 0.1767, 0.8233, 0.6864]], "relaxed_in": "r²SCAN", "before_relaxation": {"source": "a calculated one from the Materials Project", "space_group": "P-3m1", "cell": {"a": 5.952, "c": 7.365}, "sites": [["Ba", "1a", 0, 0, 0], ["Ba", "2d", "1/3", "2/3", 0.335], ["Cd", "1b", 0, 0, 0.5], ["Ta", "2d", "1/3", "2/3", 0.8323], ["O", "3e", 0.5, 0, 0], ["O", "6i", 0.1769, 0.8231, 0.6876]]}}, "values": {"formation_energy_eV_per_atom": -3.063, "energy_above_hull_meV_per_atom": 0, "cohesive_energy_eV_per_atom": 6.31, "band_gap_eV": 4.1, "gap_is_direct": false, "least_direct_gap_eV": 4.25, "density_g_per_cm3": 7.84, "volume_Å3_per_atom": 14.55, "magnetic_order": "none", "formation_energy_with_spin_orbit_eV_per_atom": -3.06, "band_gap_with_spin_orbit_eV": 3.96, "least_direct_gap_with_spin_orbit_eV": 4.08, "dimensions_of_bonding": 3, "is_polar": false, "nearest_neighbours_Å": {"Ta–O": 1.92, "Cd–O": 2.25, "Ba–O": 2.91}, "neighbours": {"Ba1": "12 O (6 at 2.91 and 6 at 2.94 Å) [BaO₁₂ cuboctahedron]", "Ba2": "12 O (6 at 2.95, 3 at 2.98 and 3 at 3.00 Å) [BaO₁₂ cuboctahedron]", "Cd": "6 O at 2.25 Å [CdO₆ octahedron]", "Ta": "6 O (3 at 1.92 and 3 at 2.09 Å) [TaO₆ octahedron]", "O1": "2 Ta at 2.09 Å (180° apart) and 4 Ba (2 at 2.94 and 2 at 2.98 Å)", "O2": "1 Ta at 1.92 Å, 1 Cd at 2.25 Å (Ta–O–Cd 177°) and 4 Ba (1 at 2.91, 2 at 2.95 and 1 at 3.00 Å)"}, "shortest_distances_of_other_pairs_Å": {"Ba–Cd": 3.6, "Ba–Ta": 3.6}, "lowest_mixture_of_other_formulas": [{"formula": "Ba5Ta4O15", "space_group": "P-3m1", "share_of_atoms": 0.533, "formation_energy_eV_per_atom": -3.315, "structure_is_from": "the Materials Project"}, {"formula": "Ba4Ta2O9", "space_group": "P6_3/m", "share_of_atoms": 0.333, "formation_energy_eV_per_atom": -3.232, "structure_is_from": "the Materials Project"}, {"formula": "CdO", "space_group": "Fm-3m", "share_of_atoms": 0.133, "formation_energy_eV_per_atom": -1.257, "structure_is_from": "the Materials Project"}], "energy_above_that_mixture_meV_per_atom": -49}, "notes_on_the_results": {"notes": ["A learned potential took the relaxation's first steps, and DFT finished it. Its relaxation looked for no distortion of lower symmetry, except any that an order of spins or orbitals brings. A separate calculation of its harmonic phonons, in the same method, gave an imaginary mode. That may mean that the crystal would distort at 0 K. These values are for the structure as given.", "Through its 12 O, Ba1 shares faces with 6 Ba, 2 Cd and 6 Ta, and corners with 12 Ba. Through its 12 O, Ba2 shares faces with 6 Ba, 3 Cd and 5 Ta, and corners with 12 Ba. Through its 6 O, Cd shares faces with 8 Ba, and corners with 6 Ta. Through its 6 O, Ta shares faces with 8 Ba, and corners with 3 Cd and 3 Ta (Ta–O–Ta 180°).", "The relaxed crystal is itself among the listed phases, one from the Materials Project, and the Materials Project or the COD lists a sample in its space group.", "No moments survive from a start with parallel spins.", "The band gap is indirect, from a point near k = (0.16, 0.16, 0) to Γ. The least direct gap lies at A. Here k is in the reciprocal axes of the conventional cell."]}, "run_times": {"relaxation_and_ground_state": ["r²SCAN single point, 3 runs (15 atoms): from 6 s (36 k-points) to 13 s (240 k-points) on 4 vCPUs, summing to 27 s.", "r²SCAN relaxation (15 atoms, 4×4×4 k-mesh, 5 steps): 16 s on 4 vCPUs (Intel Xeon 6975P-C).", "r²SCAN single point with band energies, 2 runs (15 atoms, 4×4×4 k-mesh): 9 s (bands at 30 k-points) and 17 s (bands at 39 k-points) on 4 vCPUs (Intel Xeon).", "r²SCAN+SOC single point with band energies, 2 runs (15 atoms, 36 k-points): 16 s (bands at 9 k-points) and 23 s (with a search for the band edges over many further k-points) on 4 vCPUs.", "Together these used 7.2 vCPU-minutes."]}}